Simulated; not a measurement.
{"formula": "La6Fe9Al4As", "space_group": "I4/mcm", "property": "Bader charges", "method": {"name": "r²SCAN, with Bader's analysis of the density", "program": "our DFT code", "known_error": "In our tests on over 100 crystals, our DFT code's and VASP's mean charges of an element differed by 0.01 e in the median, and by about 0.3 e at most, in perchlorates, where our DFT code's match a calculation with all the electrons."}, "notes": ["Sites are numbered by element in the order of the structure's list, and are given only where an element's atoms differ by 0.05 e or more.", "A Bader charge is not an oxidation state: in a salt it's usually smaller, and in an alloy it also counts how the atoms share the space.", "Our own script averages the atoms' charges, and gives any maximum of the density on a bond between two like atoms of a non-metal or metalloid to those atoms.", "Electrons between the atoms, as in an electride, count as an atom's unless the density has a maximum there.", "The remaining notes are on the crystal's structure and ground state.", "r²SCAN puts the magnetic metals Cr, Fe and Co too low in energy beside many of their compounds, so one that has been made can seem unstable, most of all where that element is among its competing phases.", "r²SCAN can give a metal moments that are too large, or that the real one lacks, and can choose the wrong order."], "caution": "The crystal's structure or ground state is in some doubt; see the notes after the results.", "values": {"mean_charges_e": {"La": 0.97, "Fe": -0.55, "Al": 0.24, "As": -1.87}, "charges_of_unlike_sites_e": {"La1": 1.16, "La2": 0.88, "Fe1": -0.71, "Fe2": -0.25, "Fe3": -0.8}, "mean_basin_volumes_Å3": {"La": 27.4, "Fe": 15.1, "Al": 17.5, "As": 35.1}}, "structure": {"cell": {"a": 8.199, "c": 24.129}, "sites": [["La", "8f", 0, 0, 0.1087], ["La", "16l", 0.1712, 0.6712, 0.1916], ["Fe", "4d", 0, 0.5, 0], ["Fe", "16k", 0.07, 0.2097, 0], ["Fe", "16l", 0.1763, 0.6763, 0.0553], ["Al", "16l", 0.1177, 0.6177, 0.4068], ["As", "4a", 0, 0, 0.25]], "relaxed_in": "r²SCAN", "starting_structure": "a calculated one from the Materials Project"}, "ground_state": {"method": "r²SCAN", "program": "our DFT code", "energy_above_hull_meV_per_atom": 53, "magnetic_order": "antiferromagnetic", "kind_of_order_is_decided_in_this_method": false}, "notes_on_the_results": {"notes": ["The remaining notes are on the crystal's structure and ground state.", "The magnetic order is undecided, since the lowest states are too close to rank with confidence."]}, "run_times": {"this_property": ["Our DFT code, r²SCAN single point with Bader charges (80 atoms, 72 k-points, spin-polarised): 47 min on 16 vCPUs (Intel Xeon)."]}}